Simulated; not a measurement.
{"formula": "Ni3Ge2", "space_group": "Pmma", "property": "electric field gradients and quadrupole couplings", "method": {"name": "r²SCAN", "program": "our DFT code", "known_error": "In our tests on 74 crystals, 83 quadrupole couplings of various elements lay typically 10% from the measured ones, and within 25% four times in five, though small ones can be far off."}, "notes": ["The gradients are for atoms at rest. Vzz is the tensor's principal value of largest size. A coupling is the size of eQVzz/h, for the isotope's tabulated quadrupole moment Q (Stone, IAEA, INDC(NDS)-0833, 2021). A site's number counts its element's sites in the structure's order."], "caution": "Some of these results are doubtful; see the notes after them.", "values": {"sites": {"Ni1": {"Vzz_1e21_V_per_m2": -2.96, "asymmetry": 0.63, "isotope": "61Ni", "quadrupole_coupling_size_MHz": 11.6, "highest_NQR_line_MHz": 6.17}, "Ni2": {"Vzz_1e21_V_per_m2": -1.96, "asymmetry": 0.88, "isotope": "61Ni", "quadrupole_coupling_size_MHz": 7.69, "highest_NQR_line_MHz": 4.31}, "Ni3": {"Vzz_1e21_V_per_m2": 1.12, "asymmetry": 0.92, "isotope": "61Ni", "quadrupole_coupling_size_MHz": 4.38, "highest_NQR_line_MHz": 2.48}, "Ge1": {"Vzz_1e21_V_per_m2": 6.22, "asymmetry": 0.94, "Vzz_axis": "along b", "isotope": "73Ge", "quadrupole_coupling_size_MHz": 29.5, "highest_NQR_line_MHz": 4.54}, "Ge2": {"Vzz_1e21_V_per_m2": -13.2, "asymmetry": 0.55, "Vzz_axis": "along b", "isotope": "73Ge", "quadrupole_coupling_size_MHz": 62.4, "highest_NQR_line_MHz": 10.1}}}, "structure": {"cell": {"a": 4.941, "b": 3.787, "c": 6.688}, "sites": [["Ni", "2a", 0, 0, 0], ["Ni", "2d", 0, 0.5, 0.5], ["Ni", "2e", 0.25, 0, 0.3291], ["Ge", "2e", 0.25, 0, 0.6796], ["Ge", "2f", 0.25, 0.5, 0.129]], "relaxed_in": "r²SCAN", "starting_structure": "a calculated one from the Open Quantum Materials Database"}, "ground_state": {"method": "r²SCAN", "program": "our DFT code", "energy_above_hull_meV_per_atom": 10, "magnetic_order": "none"}, "notes_on_the_results": {"notes": ["By Löwdin's projections, Ge1's p orbital along the axis of Vzz holds 0.96 electrons, and the two across it 1.04 each on average; Ge2's p orbital along the axis of Vzz holds 1.13 electrons, and the two across it 0.95 each on average. These counts move charge from anions to cations, so they compare only between sites with like neighbours, and to about 0.03 electron. In our tests an imbalance of under 0.2 electron followed the gradient poorly.", "The gradient at Ni1, Ni2 and Ni3 is less sure than the known error says. In our repeats of gradients over 0.3 × 10²¹ V/m² that passed our other checks, our DFT code's and VASP's sizes differed by over a quarter at 17 of 48 sites of Ni and 12 of 44 of Ir, against 4% of all others.", "At Ni1, Ni2 and Ni3, a coarser mesh of k-points may change the gradient by up to a quarter, or by 0.04 × 10²¹ V/m² where it is small.", "Where the asymmetry is near 1, Vzz's sign and axis say little.", "The remaining notes are on the crystal's structure and ground state.", "The crystal lies 10 meV per atom above another structure of this formula, one built by analogy with a form of Ni₃Sn₂, in space group Pnma."]}, "run_times": {"this_property": ["Our DFT code, r²SCAN single point with electric field gradients, 2 runs (10 atoms): 27 s (1,512 k-points) and 39 s (3,168 k-points) on 16 vCPUs (AMD EPYC).", "Our DFT code, r²SCAN single point (10 atoms, 700 k-points): 63 s on 4 vCPUs (Intel Xeon).", "Together these used 22 vCPU-minutes."]}}